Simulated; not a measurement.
{"formula": "CoPt3", "space_group": "Imm2", "property": "plasma frequency and Fermi velocity", "method": {"name": "r²SCAN", "program": "The DFT code and BoltzTraP2 26.3.1", "known_error": "In our tests on 28 metals, its plasma frequencies missed the measured ones by 13% in the median and were mostly too high, most of all in the magnets Fe and FeSn, at 1.7 and 2.6 times the measured."}, "notes": ["BoltzTraP2 interpolated the bands from 952 irreducible k-points. The sums over the Fermi surface are at 300 K, without spin–orbit coupling. The plasma frequency is Drude's, unscreened. All electrons are taken to have one mean free path λ, which isn't calculated. Correlations that make electrons heavier are left out.", "These are the figures of the magnetic order that is given, and can change much with that order.", "The remaining notes are on the crystal's structure and ground state.", "r²SCAN puts the magnetic metals Cr, Fe and Co too low in energy beside many of their compounds, so one that has been made can seem unstable, most of all where that element is among its competing phases.", "r²SCAN can give a metal moments that are too large, or that the real one lacks, and can choose the wrong order."], "structure": {"cell": {"a": 2.733, "b": 9.008, "c": 4.737}, "sites": [["Co", "2a", 0, 0, 0], ["Pt", "2b", 0, 0.5, 0.0134], ["Pt", "4d", 0, 0.2585, 0.6649]], "relaxed_in": "r²SCAN", "starting_structure": "a calculated one from the Alexandria database"}, "values": {"plasma_frequency_eV": 5.71, "rms_fermi_velocity_1e5_m_per_s": 4.31, "resistivity_times_mean_free_path_1e-16_ohm_m2": 7.96, "lowest_plasma_frequency_eV": 5.14, "highest_plasma_frequency_eV": 6.71, "resistivity_times_mean_free_path_along_best_axis_1e-16_ohm_m2": 5.66, "resistivity_times_mean_free_path_along_worst_axis_1e-16_ohm_m2": 10.2, "spin_polarisation_of_current_percent": 29}, "ground_state": {"method": "r²SCAN", "program": "dft", "energy_above_hull_meV_per_atom": 95, "magnetic_order": "ferromagnetic", "kind_of_order_is_decided_in_this_method": false}, "notes_on_the_results": {"notes": ["The plasma frequency is 6.71 eV along a, 5.15 along c and 5.14 along b, with a root mean square of 5.71.", "The resistivity times λ is 5.66 × 10⁻¹⁶ Ω m² along a, 9.81 along c and 10.2 along b, with a harmonic mean of 7.96.", "The mean plasma frequency is 4.59 eV for the majority spin and 3.40 eV for the minority spin, which add in squares. In these sums the two spins have 0.31 and 0.67 states per eV and atom, with root-mean-square velocities of 6.19 and 3.10 × 10⁵ m/s. With one relaxation time, the current's spin polarisation is 29%, in favour of the majority spin.", "The remaining notes are on the crystal's structure and ground state.", "The crystal lies 95 meV per atom above another structure of this formula, a measured one (COD 1524398) in space group Pm-3m."]}, "run_times": {"this_property": ["r²SCAN single point with band energies, 4 runs (4 atoms, 3,645 k-points, spin-polarised): from 95 s (bands at 352 k-points) to 2.6 min (bands at 476 k-points) on 16 vCPUs (Intel Xeon), summing to 7.5 min.", "BoltzTraP2, band interpolation and Boltzmann transport, 2 runs (4 atoms): 39 s (12 bands, 352 irreducible k-points) and 47 s (13 bands, 952 irreducible k-points) on 4 vCPUs (AMD EPYC).", "Together these used 2.1 vCPU-hours."]}}